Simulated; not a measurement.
{"material": "amorphous SiO₂/largely crystalline HfO₂ with an oxide layer of 75% C and 25% La", "family": "dipole layers between amorphous silica and largely crystalline hafnia", "design": {"dopant": "La", "codopant": "C", "share": 75}, "added_cations_1e14_per_cm2": {"C": 5.44, "La": 1.81}, "method": "Learned potentials made this structure. NEP89 quenched the two films, and PET-MAD relaxed them, and then, with every mass set to 25 u, melted the middle of the stack at 5000 K, held it at 3200 K for 4.5 ps, cooled it to 1400 K in 9 ps and then to 100 K, and relaxed it. r²SCAN at 500 eV (PAW, Γ point, dipole correction) then relaxed it for up to 12 steps, towards 0.12 eV/Å. Atoms tagged 0 stayed where the potentials put them, and those tagged 2 moved as one body. The undoped stacks' and crystalline oxides' values were calculated beforehand in the DFT code, with the same PAW files. A threshold shift is the vacuum step of a blank, which is the same stack with a layer of HfO₂, less this stack's. In trials with C alone, no chain of bonds joined the silica to the hafnia in 12 of 16 cells. The shift of such a cell is that of two separate faces with the oxide between them, and not of a bonded gate stack. About half of the carbon was free CO₂.", "check_against_measurements": "This method missed its check: for six elements, differences between mean shifts were 0.32 V off, where 0.25 was allowed and predicting no change gives 0.44. That supports a large change's direction, and not its size. The other quantities are unchecked.", "limits": "There is no silicon channel, gate metal or fixed charge, and the layer was put at the interface by hand. The potentials have no explicit long-range electrostatics. PET-MAD's energies favour large dipoles more than r²SCAN's do, so it probably exaggerates differences between layers. The slab's free faces can set its gap. The melt's height is fixed by an assumed volume for each oxide, which the added thickness mostly repeats.", "note": "This is one small glass. Its step scatters from glass to glass by 0.6 to 1.2 V, depending on the layer, so only the mean of many is a prediction. A state's shares are as the DFT code divides it among the atoms, and another division would give other shares.", "zero_of_the_shifts": "The blank only adds HfO₂ to HfO₂, which should shift nothing, yet its vacuum step lies 0.26 ± 0.05 V from that of the stack with no layer, for an unknown cause. So the zero of these shifts is unsure by about that much, and those from the blank were mostly more negative than the measured ones.", "r2SCAN": {"vacuum_step_hafnia_less_silica_eV": -0.144, "slab_gap_eV": 4.19, "highest_filled_state_shares": {"O": 0.92, "Si": 0.0, "Hf": 0.06, "La": 0.02, "C": 0.0}, "lowest_empty_state_shares": {"O": 0.27, "Si": 0.0, "Hf": 0.27, "La": 0.45, "C": 0.01}, "threshold_shift_V": -1.685, "largest_force_left_eV_per_angstrom": 0.291, "dopants": {"C": {"effective_coordination_number": 2.61, "oxygen_bond_angstrom": 1.238, "share_of_its_oxygens_on_Si": 0.25, "share_of_its_oxygens_on_Hf": 0.44}, "La": {"effective_coordination_number": 5.71, "oxygen_bond_angstrom": 2.504, "share_of_its_oxygens_on_Si": 0.0, "share_of_its_oxygens_on_Hf": 1.0}}, "Si_O_Si_bridges": 44, "oxygens_on_one_Si": 8, "O_O_bonds": 0}, "structure_from_the_learned_potentials": {"cell_angstrom": [10.5, 10.5, 30.0], "elements": "O O Si O O Si O O O O Si Si O Si O O Si Si Si O Si O O O Si Si O O O O Si Si O O O O Si O O O O O Si O Si Si O Si O O O O Si O O O O O O O O Si O Si Si Si O O Si O O O O O Hf O O O O O O Hf Hf Hf Hf O Hf Hf O O O O O O O Hf O Hf O O O O O O Hf O Hf Hf O O Hf O Hf O O O O O Hf Hf Hf O O Hf O O O Hf O O O Hf Hf O O Hf O O O O Hf Hf O O O O La O O O O O O O C C C C O La C O O O O O C", "tags": "10011100110111100111001010010100011010000001010000110001011001111111010121122121211112211111222221211221122211222122111111112222111221221211222211111111111111111111111", "positions_angstrom": [[1.546, 5.666, 11.811], [4.109, 6.675, 7.369], [1.584, 4.051, 7.892], [0.052, 7.785, 12.695], [6.8, 5.414, 11.199], [1.666, 9.884, 14.479], [2.352, 7.379, 5.616], [8.678, 5.124, 7.509], [4.881, 1.82, 12.543], [8.953, 3.334, 9.595], [1.629, 8.667, 6.336], [8.253, 5.216, 11.949], [5.286, 7.681, 13.018], [1.711, 8.882, 9.526], [7.666, 1.506, 10.838], [1.655, 8.47, 7.963], [7.398, 9.168, 8.425], [5.795, 0.756, 13.348], [0.332, 0.112, 11.669], [3.431, 1.448, 10.289], [3.836, 0.393, 6.194], [2.869, 3.189, 7.424], [8.862, 10.211, 17.072], [0.127, 3.354, 7.728], [2.595, 4.838, 10.872], [7.943, 5.652, 6.145], [7.91, 9.407, 5.325], [1.09, 7.57, 10.249], [6.96, 10.434, 7.505], [3.264, 9.366, 9.704], [5.672, 6.67, 7.789], [6.789, 10.482, 5.884], [5.194, 10.15, 5.644], [0.879, 10.114, 10.221], [8.542, 8.357, 13.566], [5.534, 3.272, 6.55], [0.381, 6.739, 11.445], [0.074, 8.82, 5.848], [6.182, 8.06, 8.485], [6.534, 6.389, 6.458], [7.602, 4.289, 5.273], [2.514, 9.981, 5.942], [3.943, 3.288, 6.195], [6.508, 10.257, 12.302], [9.007, 8.393, 6.051], [6.908, 0.101, 10.772], [3.984, 0.674, 7.8], [2.973, 6.073, 6.363], [8.116, 2.613, 7.176], [3.692, 1.853, 5.44], [0.436, 9.929, 15.474], [1.86, 4.403, 9.49], [9.042, 3.619, 8.024], [3.614, 4.779, 5.541], [7.008, 1.477, 5.24], [4.045, 5.618, 10.636], [8.846, 6.849, 5.498], [3.014, 3.527, 11.752], [8.658, 3.64, 12.063], [8.65, 8.45, 7.65], [5.913, 5.393, 8.757], [4.044, 0.257, 9.37], [10.24, 1.609, 11.407], [8.927, 2.489, 10.974], [4.175, 2.51, 11.258], [5.53, 4.97, 10.276], [9.453, 6.025, 11.134], [5.296, 3.363, 10.427], [7.038, 2.917, 6.01], [7.818, 9.544, 9.938], [1.665, 5.462, 7.114], [5.567, 0.158, 9.88], [0.479, 6.045, 24.754], [1.559, 3.782, 14.609], [2.291, 4.035, 20.705], [8.119, 7.786, 22.745], [5.399, 0.79, 22.94], [1.439, 2.18, 20.632], [8.164, 2.534, 24.699], [6.765, 8.519, 20.035], [0.474, 2.545, 24.759], [8.242, 5.956, 15.391], [5.501, 6.824, 19.644], [8.303, 4.248, 20.578], [4.985, 3.132, 19.13], [0.472, 9.547, 24.76], [6.871, 4.285, 24.326], [8.599, 7.661, 20.439], [9.425, 9.563, 21.163], [5.418, 5.173, 18.405], [7.164, 0.851, 17.9], [4.639, 1.102, 19.239], [8.119, 4.283, 22.741], [8.163, 9.531, 24.705], [5.398, 4.29, 22.936], [1.621, 7.796, 24.331], [0.149, 0.793, 22.943], [3.136, 0.813, 20.569], [2.869, 7.802, 22.744], [9.39, 2.518, 21.154], [7.324, 5.986, 20.001], [8.119, 0.782, 22.747], [5.398, 7.794, 22.938], [9.638, 8.033, 18.837], [7.059, 2.288, 16.189], [0.146, 7.795, 22.944], [4.283, 2.541, 23.226], [6.87, 7.786, 24.33], [7.054, 4.142, 15.558], [4.044, 2.654, 21.149], [1.619, 0.795, 24.334], [8.168, 6.03, 24.7], [9.534, 2.54, 23.228], [9.581, 7.302, 15.866], [5.722, 2.539, 24.754], [2.915, 9.547, 24.704], [3.801, 3.555, 15.138], [1.462, 5.728, 20.385], [5.324, 5.053, 16.432], [3.316, 7.97, 16.631], [10.386, 0.797, 20.597], [1.631, 8.109, 17.586], [1.516, 10.18, 20.078], [10.285, 8.632, 16.993], [2.87, 4.293, 22.74], [2.92, 6.045, 24.695], [2.917, 2.548, 24.702], [9.536, 6.039, 23.228], [2.537, 8.554, 14.761], [6.561, 6.59, 16.159], [4.271, 6.177, 21.011], [9.532, 9.542, 23.231], [6.868, 0.785, 24.331], [2.87, 0.565, 14.958], [5.726, 6.039, 24.75], [4.287, 6.042, 23.222], [4.814, 10.256, 14.231], [0.148, 4.29, 22.942], [9.446, 5.957, 21.18], [4.257, 9.737, 21.131], [1.624, 4.293, 24.329], [4.282, 9.543, 23.229], [5.721, 9.538, 24.757], [2.869, 0.799, 22.747], [5.038, 5.482, 13.7], [4.244, 9.937, 16.337], [2.225, 7.732, 20.164], [8.999, 0.635, 19.094], [8.161, 5.723, 13.452], [1.357, 10.411, 12.927], [3.145, 3.807, 18.983], [9.396, 4.862, 16.781], [3.711, 6.152, 16.141], [5.447, 2.914, 17.134], [3.979, 10.425, 15.217], [2.673, 3.68, 14.864], [5.163, 6.587, 13.351], [9.458, 8.592, 12.842], [9.276, 3.922, 18.774], [6.505, 0.287, 20.494], [8.363, 0.385, 17.997], [4.146, 7.822, 18.537], [6.715, 3.063, 20.191], [6.745, 1.419, 14.448], [8.921, 2.7, 16.958], [9.51, 9.707, 12.107], [9.2, 3.848, 17.505]]}, "structure_after_r2SCAN": {"cell_angstrom": [10.5, 10.5, 30.0], "elements": "O O Si O O Si O O O O Si Si O Si O O Si Si Si O Si O O O Si Si O O O O Si Si O O O O Si O O O O O Si O Si Si O Si O O O O Si O O O O O O O O Si O Si Si Si O O Si O O O O O Hf O O O O O O Hf Hf Hf Hf O Hf Hf O O O O O O O Hf O Hf O O O O O O Hf O Hf Hf O O Hf O Hf O O O O O Hf Hf Hf O O Hf O O O Hf O O O Hf Hf O O Hf O O O O Hf Hf O O O O La O O O O O O O C C C C O La C O O O O O C", "tags": "10011100110111100111001010010100011010000001010000110001011001111111010121122121211112211111222221211221122211222122111111112222111221221211222211111111111111111111111", "positions_angstrom": [[1.478, 5.73, 11.779], [4.109, 6.675, 7.369], [1.584, 4.051, 7.892], [-0.14, 7.831, 12.568], [6.721, 5.47, 11.205], [1.655, 10.239, 14.251], [2.352, 7.379, 5.616], [8.678, 5.124, 7.509], [4.762, 1.833, 12.462], [8.898, 3.437, 9.584], [1.629, 8.667, 6.336], [8.217, 5.255, 11.862], [4.58, 8.272, 12.344], [1.633, 8.92, 9.504], [7.566, 1.571, 10.668], [1.655, 8.47, 7.963], [7.398, 9.168, 8.425], [5.861, 1.027, 13.309], [0.233, 0.203, 11.514], [3.345, 1.527, 10.209], [3.836, 0.393, 6.194], [2.869, 3.189, 7.424], [8.831, 11.11, 16.737], [0.127, 3.354, 7.728], [2.535, 4.898, 10.854], [7.943, 5.652, 6.145], [7.91, 9.407, 5.325], [1.027, 7.612, 10.222], [6.96, 10.434, 7.505], [3.159, 9.43, 9.742], [5.672, 6.67, 7.789], [6.789, 10.482, 5.884], [5.194, 10.15, 5.644], [0.704, 10.146, 10.062], [8.268, 8.388, 13.249], [5.534, 3.272, 6.55], [0.282, 6.752, 11.366], [0.074, 8.82, 5.848], [6.182, 8.06, 8.485], [6.534, 6.389, 6.458], [7.602, 4.289, 5.273], [2.514, 9.981, 5.942], [3.943, 3.288, 6.195], [6.553, 10.43, 12.336], [9.007, 8.393, 6.051], [6.846, 0.146, 10.761], [3.984, 0.674, 7.8], [2.973, 6.073, 6.363], [8.116, 2.613, 7.176], [3.692, 1.853, 5.44], [0.472, 10.507, 15.264], [1.82, 4.429, 9.477], [9.042, 3.619, 8.024], [3.614, 4.779, 5.541], [7.008, 1.477, 5.24], [3.982, 5.672, 10.586], [8.846, 6.849, 5.498], [2.934, 3.587, 11.73], [8.523, 3.662, 12.029], [8.65, 8.45, 7.65], [5.913, 5.393, 8.757], [3.975, 0.288, 9.379], [10.13, 1.68, 11.274], [8.808, 2.548, 10.919], [4.075, 2.563, 11.214], [5.472, 5.009, 10.272], [9.409, 5.995, 10.952], [5.215, 3.411, 10.406], [7.038, 2.917, 6.01], [7.761, 9.565, 9.948], [1.665, 5.462, 7.114], [5.475, 0.13, 9.925], [0.255, 6.765, 24.454], [1.29, 4.136, 14.603], [2.128, 4.756, 20.384], [7.895, 8.506, 22.445], [5.175, 1.511, 22.64], [1.249, 2.908, 20.317], [7.94, 3.255, 24.399], [6.468, 9.193, 19.737], [0.25, 3.265, 24.459], [7.947, 6.732, 15.032], [5.26, 7.469, 19.367], [8.095, 4.96, 20.306], [4.814, 3.809, 18.802], [0.248, 10.268, 24.46], [6.647, 5.006, 24.026], [8.314, 8.381, 20.178], [9.196, 10.279, 20.861], [5.305, 5.851, 18.072], [7.008, 1.567, 17.547], [4.433, 1.795, 18.916], [7.895, 5.004, 22.441], [7.939, 10.251, 24.405], [5.174, 5.011, 22.636], [1.397, 8.516, 24.031], [-0.075, 1.513, 22.643], [2.924, 1.529, 20.256], [2.645, 8.522, 22.444], [9.194, 3.247, 20.857], [7.078, 6.676, 19.789], [7.895, 1.503, 22.447], [5.174, 8.514, 22.638], [9.255, 8.829, 18.536], [6.928, 3.008, 15.846], [-0.078, 8.516, 22.644], [4.059, 3.262, 22.926], [6.646, 8.506, 24.03], [6.798, 4.833, 15.189], [3.867, 3.354, 20.832], [1.395, 1.516, 24.034], [7.944, 6.75, 24.4], [9.31, 3.26, 22.928], [9.208, 8.127, 15.607], [5.498, 3.259, 24.454], [2.691, 10.267, 24.404], [3.606, 3.98, 14.714], [1.246, 6.411, 20.069], [5.092, 5.665, 16.116], [2.94, 8.299, 16.45], [10.182, 1.524, 20.319], [1.271, 8.558, 17.387], [1.296, 10.904, 19.758], [10.04, 9.344, 16.764], [2.646, 5.014, 22.44], [2.696, 6.766, 24.395], [2.693, 3.269, 24.402], [9.312, 6.76, 22.928], [2.366, 8.828, 14.519], [6.168, 7.285, 15.663], [4.026, 6.818, 20.726], [9.308, 10.263, 22.931], [6.644, 1.506, 24.031], [2.99, 0.816, 14.514], [5.502, 6.76, 24.45], [4.063, 6.763, 22.922], [5.119, 10.642, 14.5], [-0.076, 5.011, 22.642], [9.234, 6.701, 20.876], [4.034, 10.459, 20.829], [1.4, 5.013, 24.029], [4.058, 10.263, 22.929], [5.497, 10.259, 24.457], [2.645, 1.52, 22.447], [4.637, 6.207, 13.41], [3.891, 10.221, 16.251], [1.966, 8.439, 19.95], [8.78, 1.393, 18.825], [8.331, 5.852, 13.306], [1.339, 10.6, 12.67], [3.001, 4.536, 18.665], [8.956, 5.764, 16.583], [3.317, 6.474, 15.961], [5.281, 3.557, 16.798], [3.982, 10.732, 15.122], [2.44, 4.073, 14.662], [4.601, 7.251, 12.887], [9.291, 8.644, 12.659], [9.102, 4.701, 18.506], [6.286, 0.973, 20.184], [8.228, 1.174, 17.683], [3.818, 8.354, 18.293], [6.538, 3.762, 19.858], [6.818, 1.981, 14.146], [8.72, 3.548, 16.657], [9.434, 9.818, 12.066], [8.923, 4.692, 17.25]]}, "run_times": ["melt and quench of 2 cells with the learned potential PET-MAD, 64 runs (167 atoms): 2,798 to 6,594 s each on 4 vCPUs (AMD EPYC, Intel Xeon).", "r²SCAN relaxation, 121 runs (167 atoms): 194 to 1,022 s each on 16 vCPUs (AMD EPYC, Intel Xeon).", "HSE06 single point, 4 runs (167 atoms): 457 to 934 s each on 16 vCPUs (AMD EPYC, Intel Xeon)."]}